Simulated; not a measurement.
{"film": "amorphous In–Ga oxide (In:Ga = 2:1)", "defect": "one added H", "method": "Plane-wave PAW DFT in VASP 6.6.1, with the potentials In_d, Ga_d_GW, Zn, O and H, at 450 eV, in a periodic amorphous cell of about 72 metal atoms, made self-consistent at the one k-point (¼, ¼, ¼). Each run begins with a rough one in PBEsol, which in a charged cell gives a BRMIX warning, as it starts from neutral atoms. Every run is a single point at a structure that r²SCAN relaxed in our DFT code, in a cell that a learned potential had quenched. A defect's structure is a minimum from a search about one site. It needn't be the lowest there, nor its charge the stable one. The cell has one defect for about 100 O, and a uniform background cancels any charge. Its O are matched to the perfect film's by the least movement, which also names any vacant site, and a distance from the defect is from the nearest of that site and its H. The O K edge is the absorption of X-rays by one O's 1s electron, in the dipole approximation, as the mean of three polarisations. The cell is made self-consistent, without spin, with a whole 1s electron or half of one taken from that O and from the cell, in the meta-GGA r²SCAN or LAK. With that density held, the empty levels are found at four special k-points. A line's energy is its level, plus the cost in total energy of the whole hole in the same functional, plus one constant for each method, which puts crystalline ZnO's highest peak at 537.6 eV, the median of seven published spectra, which span 1.1 eV. Lines are Gaussians, 1 eV wide at half height, and there are no vibrations or excitations of a second electron. Everything is for 528 to 548 eV. The edge is where the cross-section first reaches 0.25 Mb, the mean energy is weighted by it, and a peak is a maximum that stands out by 3% of the highest. An initial-state shift is the depth of r²SCAN's 1s level with no hole, less the mean in the perfect cell. For that, the levels of the half of the atoms that lie furthest from the defect are aligned with the perfect cell's. The O is the hydroxyl's, or at a vacancy the one within 4 Å whose level the vacancy changes most, up or down. It's compared with the O at the same site of the perfect film. A film's spectrum would be the mean over all its O. The initial-state shifts aren't corrected for the charged defect's periodic images or background. In, Ga and Zn count as bonded to O within 2.65, 2.35 and 2.5 Å, and to H within 2.45, 2.2 and 2.25, and H to O within 1.3.", "film's_making": "The film is modelled by 8 cubic, periodic and stoichiometric cells of 180 atoms, with no surface and no hydrogen of their own. A learned potential cooled each from a melt, at 10 K/ps from 1,900 to 700 K, at no pressure. r²SCAN relaxed the cells to zero pressure, though a cube keeps a shear stress of about 1 GPa, and aged them: it put a vacancy (neutral, and +2) or a proton at each O, or a hydride beside each metal atom, relaxed, undid that and relaxed again, and kept any form that was over 0.04 eV lower with no O–O or metal–metal bond. A wider search can still find lower ones. A sputtered or ALD film isn't made so, and its structure may differ.", "known_errors": "At three sites in r²SCAN with a whole hole, a 3×3×3 mesh in place of the four k-points changed the cross-section by 1% on average, and moved the edge and peaks by at most 0.1 eV, though a faint peak can come or go. No larger cell was tried, and no second code has repeated a spectrum.", "lab_check": "Six measured peaks of crystalline β-Ga₂O₃, In₂O₃ and Mg(OH)₂ were compared with our nearest ones. On the scale that we had fixed beforehand, from the highest peaks of ZnO and MgO, r²SCAN's with a whole hole were 1.0 eV off on average, or 30% of the peaks' spacing, which misses our bar of 15%. That matched different peaks of MgO, so after seeing the spectra we set the scale here on ZnO alone. On it the miss is 0.5 eV (15%) with a whole hole in either functional, which is no fresh test. Half a hole does as well on the oxides, but gives no separate first peak in the hydroxide. The heights weren't checked, and we found no measured spectrum of a film like these or of a defect.", "series": "O K edges: added H atoms in amorphous In–Ga oxide (In:Ga = 2:1)", "cell": {"name": "cell 5, site 131", "atoms_with_no_defect": "In48 Ga24 O108", "side_Å": 13.2, "film's_density_g/cm³": 6.44}, "charge": "+1", "hydrogen_is": "a hydroxyl", "atoms_within_4_Å_of_the_defect_or_described_below,_by_their_numbers_in_this_cell,_xyz_in_Å": "H 180: 0.00 0.00 0.00; O 161: -0.29 -0.15 -0.91; O 165: -0.55 0.75 1.99; O 131: 2.19 0.43 1.08; In 15: -1.00 1.91 -1.41; In 25: 0.04 -2.38 -1.02; O 150: 0.63 -2.32 0.99; In 29: 1.00 -0.62 2.49; Ga 61: -2.20 -0.08 1.69; O 96: -2.69 1.13 0.31; O 104: 0.49 2.92 -0.34; Ga 59: 2.12 2.11 0.00; O 75: 1.91 -1.75 -1.73; O 110: -2.36 -1.82 1.07; O 88: 2.74 1.07 -1.44; In 42: 1.59 -0.08 -2.95; O 153: -0.11 1.00 -3.34; In 43: 3.42 -0.66 -0.34; O 102: -0.52 -1.74 3.42; O 100: -2.79 1.32 -2.36; Ga 63: -0.61 2.27 3.22; In 41: -1.07 -3.29 2.00", "O": "atom 161", "is": "a hydroxyl's O", "neighbours_(and_how_many_O_each_metal_has)": "In at 2.23 Å (6 O), In at 2.26 Å (5 O); H at 0.971 Å", "from_the_defect_Å": 0.97, "in_the_perfect_film": "In at 2.07 Å (5 O), In at 2.08 Å (5 O), In at 2.24 Å (6 O)", "moved_from_there_Å": 0.41, "initial-state_shift_in_r²SCAN_eV": 0.6, "of_which_the_change_from_the_perfect_film_eV": 1.34, "absorption_in_the_perfect_film": {"cross-section_in_Mb_at_every_0.5_eV_from_528_eV": {"r²SCAN, whole hole": "0.00 0.00 0.00 0.01 0.05 0.17 0.40 0.58 0.66 0.76 0.74 0.54 0.44 0.49 0.56 0.64 0.70 0.79 0.93 0.88 0.65 0.46 0.43 0.48 0.49 0.44 0.42 0.41 0.39 0.39 0.40 0.40 0.38 0.36 0.34 0.34 0.35 0.35 0.36 0.37 0.36", "r²SCAN, half a hole": "0.00 0.00 0.01 0.04 0.11 0.24 0.41 0.52 0.68 0.86 0.83 0.64 0.52 0.51 0.60 0.72 0.77 0.94 1.15 1.06 0.76 0.58 0.59 0.62 0.59 0.56 0.54 0.49 0.47 0.48 0.50 0.48 0.43 0.40 0.39 0.39 0.39 0.39 0.41 0.40 0.40", "LAK, whole hole": "0.00 0.00 0.00 0.01 0.06 0.19 0.42 0.57 0.63 0.73 0.73 0.56 0.48 0.52 0.58 0.63 0.68 0.77 0.91 0.83 0.58 0.41 0.39 0.45 0.46 0.43 0.41 0.40 0.39 0.39 0.39 0.40 0.39 0.36 0.34 0.34 0.35 0.35 0.36 0.37 0.35"}, "peaks_in_eV_(and_Mb)": {"r²SCAN, whole hole": "532.7 (0.78), 537.1 (0.95), 539.8 (0.49)", "r²SCAN, half a hole": "532.7 (0.88), 537.1 (1.16), 539.5 (0.62), 543.0 (0.50)", "LAK, whole hole": "532.7 (0.76), 537.1 (0.92), 539.8 (0.47)"}, "edge_eV": {"r²SCAN, whole hole": 530.69, "r²SCAN, half a hole": 530.52, "LAK, whole hole": 530.64}, "mean_energy_eV": {"r²SCAN, whole hole": 538.25, "r²SCAN, half a hole": 538.31, "LAK, whole hole": 538.23}}, "absorption_with_the_defect": {"cross-section_in_Mb_at_every_0.5_eV_from_528_eV": {"r²SCAN, whole hole": "0.00 0.00 0.00 0.00 0.00 0.00 0.00 0.01 0.04 0.17 0.41 0.59 0.65 0.87 1.21 1.12 0.87 0.81 0.74 0.72 0.91 1.17 1.13 0.88 0.66 0.50 0.47 0.49 0.43 0.35 0.32 0.28 0.25 0.25 0.29 0.35 0.38 0.36 0.33 0.32 0.33", "r²SCAN, half a hole": "0.00 0.00 0.00 0.00 0.00 0.00 0.01 0.03 0.09 0.22 0.39 0.50 0.58 0.64 0.61 0.59 0.71 0.81 0.79 0.83 1.09 1.44 1.46 1.24 0.95 0.75 0.74 0.74 0.62 0.53 0.44 0.35 0.30 0.31 0.36 0.40 0.41 0.39 0.37 0.35 0.36", "LAK, whole hole": "0.00 0.00 0.00 0.00 0.00 0.00 0.00 0.00 0.03 0.14 0.37 0.58 0.67 0.91 1.33 1.23 0.85 0.76 0.74 0.69 0.81 1.06 1.11 0.90 0.67 0.50 0.43 0.46 0.45 0.36 0.32 0.29 0.27 0.26 0.27 0.33 0.38 0.37 0.33 0.31 0.32"}, "peaks_in_eV_(and_Mb)": {"r²SCAN, whole hole": "535.1 (1.24), 538.7 (1.20), 546.1 (0.38)", "r²SCAN, half a hole": "534.5 (0.64), 538.7 (1.50), 545.9 (0.41)", "LAK, whole hole": "535.2 (1.38), 538.8 (1.13), 546.2 (0.38)"}, "edge_eV": {"r²SCAN, whole hole": 532.68, "r²SCAN, half a hole": 532.58, "LAK, whole hole": 532.77}, "mean_energy_eV": {"r²SCAN, whole hole": 538.8, "r²SCAN, half a hole": 539.4, "LAK, whole hole": 538.78}}, "change_from_the_perfect_film_eV": {"edge": {"r²SCAN, whole hole": 1.99, "r²SCAN, half a hole": 2.07, "LAK, whole hole": 2.13}, "mean energy": {"r²SCAN, whole hole": 0.56, "r²SCAN, half a hole": 1.09, "LAK, whole hole": 0.56}}, "run_times": ["r²SCAN ground state, with core levels and field gradients, in VASP, 2 runs (180 to 181 atoms): 570 to 672 s each on 16 vCPUs (AMD EPYC, Intel Xeon).", "r²SCAN single point with a core hole, and its absorption at that density, in VASP, 2 runs (180 to 181 atoms): 1,493 to 1,577 s each on 16 vCPUs (AMD EPYC).", "r²SCAN single point with half a core hole, and its absorption at that density, in VASP, 2 runs (180 to 181 atoms): 2,779 to 4,111 s each on 16 vCPUs (AMD EPYC).", "LAK single point with a core hole, and its absorption at that density, in VASP, 2 runs (180 to 181 atoms): 3,875 to 4,759 s each on 16 vCPUs (AMD EPYC).", "LAK ground state, with core levels and field gradients, in VASP, 2 runs (180 to 181 atoms): 1,125 to 1,208 s each on 16 vCPUs (AMD EPYC)."]}